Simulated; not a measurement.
{"formula": "PaTcH5", "space_group": "Immm", "property": "plasma frequency and Fermi velocity", "method": {"name": "r²SCAN", "program": "The DFT code and BoltzTraP2 26.3.1", "known_error": "In our tests on 28 metals, its plasma frequencies missed the measured ones by 13% in the median and were mostly too high, most of all in the magnets Fe and FeSn, at 1.7 and 2.6 times the measured."}, "notes": ["BoltzTraP2 interpolated the bands from 1272 irreducible k-points. The sums over the Fermi surface are at 300 K, without spin–orbit coupling. The plasma frequency is Drude's, unscreened. All electrons are taken to have one mean free path λ, which isn't calculated. Correlations that make electrons heavier are left out.", "In reality an actinide's 5f bands are much changed by spin–orbit coupling and by correlation, which are left out, so these figures are only a rough guide wherever those bands reach the Fermi level.", "These are the figures of the magnetic order that is given, and can change much with that order.", "The remaining notes are on the crystal's structure and ground state.", "Few compounds of Pa have been made, so a missing competing phase is likelier than usual.", "A partly filled 5f shell has several states in r²SCAN, and a calculation can end in one that is up to 0.1 eV per atom above the lowest, with another gap and another ranking of the magnetic orders. In our tests, r²SCAN's volumes for metals with moments on uranium, plutonium or americium ran from 6% too small to 15% too large.", "The ground state's moments on protactinium are the spins alone, without the orbital moments that spin–orbit coupling brings. The real moments on protactinium, and their order, may be quite different, and in many such metals they vanish.", "DFT can miss strong correlation in the 5f bands of protactinium, so the real states at the Fermi level may be quite different."], "caution": "The crystal's structure or ground state is in some doubt; see the notes after the results.", "structure": {"cell": {"a": 3.873, "b": 4.62, "c": 6.577}, "sites": [["Pa", "2a", 0, 0, 0], ["Tc", "2c", 0.5, 0.5, 0], ["H", "2d", 0.5, 0, 0.5], ["H", "8l", 0, 0.2803, 0.325]], "relaxed_in": "r²SCAN", "starting_structure": "a calculated one from the Alexandria database"}, "values": {"plasma_frequency_eV": 1.92, "rms_fermi_velocity_1e5_m_per_s": 2.5, "resistivity_times_mean_free_path_1e-16_ohm_m2": 36.9, "lowest_plasma_frequency_eV": 0.86, "highest_plasma_frequency_eV": 2.71, "resistivity_times_mean_free_path_along_best_axis_1e-16_ohm_m2": 20.4, "resistivity_times_mean_free_path_along_worst_axis_1e-16_ohm_m2": 138}, "ground_state": {"method": "r²SCAN", "program": "dft", "energy_above_hull_meV_per_atom": 3, "magnetic_order": "antiferromagnetic"}, "notes_on_the_results": {"notes": ["The plasma frequency is 2.71 eV along a, 1.72 along b and 0.86 along c, with a root mean square of 1.92. On their own k-mesh, these sums have 0.19 states per eV and atom at the Fermi level.", "The resistivity times λ is 20.4 × 10⁻¹⁶ Ω m² along a, 39.9 along b and 138 along c, with a harmonic mean of 36.9.", "The remaining notes are on the crystal's structure and ground state.", "Only some starts reach its moments, and DFT often gives such a metal moments that the real one lacks, so this one's may not be real.", "Spin–orbit coupling takes the ground state's density of states at the Fermi level from 0.19 to 0.24 per eV per atom."]}, "run_times": {"this_property": ["r²SCAN single point with band energies, 6 runs (14 atoms, 768 k-points, spin-polarised): from 20 s (bands at 171 k-points) to 37 s (bands at 320 k-points) on 16 vCPUs (Intel Xeon), summing to 2.9 min.", "BoltzTraP2, band interpolation and Boltzmann transport, 3 runs (14 atoms, 10 bands): from 5 s (171 irreducible k-points) to 11 s (1,272 irreducible k-points) on 4 vCPUs (Intel Xeon), summing to 21 s.", "Together these used 48 vCPU-minutes."]}}